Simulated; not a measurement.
{"material": "amorphous In₅₉Ge₂₂W₁₉ oxide", "family": "amorphous oxide semiconductors", "design": {"base": "In", "second": "W", "second_percent": 19, "third": "Ge", "third_percent": 22, "fourth": null, "fourth_percent": 0}, "nominal_atomic_percent": {"Ge": 7.6, "In": 20.38, "O": 65.46, "W": 6.56}, "method": "One cell of this glass, which learned potentials quenched from the melt and DFT then relaxed. One cell's values scatter about the glass's. Springs kept the hot anions from pairing. So fast a quench leaves more disorder than a real glass has, and the composition may really crystallise or unmix. VASP then calculated the cells in r²SCAN+rVV10 at one k-point, without spin. A cell counts as relaxed if no force is over 0.15 eV/Å. A learned potential proposes how the ions follow a strain or a field, and directions in which it slides are pinned. That can leave one cell's modulus a fifth too high. The moduli are Voigt's averages, an upper bound. Neighbours are counted within 1.32 times the cation's usual distance to its three nearest anions, and their means are over the cations. The mean bond length averages each kind of bond's median. The formation energy is from the elements' crystals and molecules, whose runs had their own cutoff and k-meshes, with no correction. The electrons' responses are plain r²SCAN's. The spectrum is of independent electrons on a finer mesh, with the empty bands raised by HSE06's shift. Tauc's line is fitted where α is 30,000 to 200,000 per cm, and no gap is given where it ends well below the cells' lowest transitions. The index is at 633 nm, from ε∞ in a finite field, with that spectrum's dispersion.", "check_against_measurements": {"summary": "Against measurements on dense films and bulk glasses of oxides and oxynitrides, this method's mean error, and its root-mean-square error in a change, were: density 1% low and 5% (45 cases); Young's modulus 18% low and 21% (29 cases); index 1% high and 3% (34 cases); dielectric constant κ 3% low and 37% (76 cases); Tauc gap 13% low and 23% (31 cases, and 1 with no value). Over amorphous materials of all sorts, they were 1% high and 2% for 50 bond lengths, and 1% high and 13% for 53 coordination numbers. No formation energy or thermal conductivity was compared.", "properties": {"density": {"bar": "met", "least_change_taken_as_resolved": "12%"}, "Young's modulus": {"bar": "missed, with an error in a change of 21% (23% among films), against a bar of 11% and 64% for predicting no change", "least_change_taken_as_resolved": "26%"}, "refractive index": {"bar": "missed, with an error in a change of 4.1% among films, against a bar of 3.5% and 19% for predicting no change", "least_change_taken_as_resolved": "7%"}, "dielectric constant κ": {"bar": "missed, with an error in a change of 37% (45% among films), against a bar of 15% and 90% for predicting no change", "least_change_taken_as_resolved": "57%"}, "mean bond length": {"bar": "missed, with an error in a change of 2.7% among films, against a bar of 2% and 22% for predicting no change", "least_change_taken_as_resolved": "4%"}, "mean coordination number": {"bar": "missed, with an error in a change of 13% (15% among films), against a bar of 10% and 69% for predicting no change", "least_change_taken_as_resolved": "17%"}}}, "atoms_in_the_cell": {"Ge": 8, "In": 20, "O": 64, "W": 6}, "density_g_per_cm3": 6.525, "youngs_modulus_gpa": 89.246, "mean_coordination": 5.471, "mean_bond_length_angstrom": 2.039, "formation_energy_ev_per_atom": -1.894, "static_dielectric_constant": 13.635, "refractive_index": 2.011, "tauc_gap_ev": 3.46, "bulk_modulus_gpa": 80.405, "shear_modulus_gpa": 33.934, "electronic_dielectric_constant": 3.878, "hse06_gap_between_levels_at_gamma_ev": 3.298, "failures": [], "structure_from_the_learned_potential": {"cubic_cell_side_angstrom": 10.848, "positions_angstrom": {"Ge": [[2.997, 6.753, 4.042], [10.189, 7.175, 6.909], [8.389, 7.662, 1.553], [6.3, 10.611, 7.669], [2.435, 6.269, 7.782], [6.31, 5.253, 1.366], [2.706, 7.843, 1.501], [0.518, 2.287, 7.721]], "In": [[9.06, 4.294, 7.226], [8.436, 3.48, 0.666], [5.318, 0.639, 4.558], [7.326, 8.161, 5.864], [8.423, 0.199, 1.398], [3.914, 9.062, 6.44], [3.178, 3.3, 2.781], [5.894, 8.693, 3.045], [0.649, 2.77, 0.014], [8.468, 8.608, 9.221], [8.52, 5.491, 3.978], [0.829, 4.914, 5.174], [1.102, 9.865, 8.152], [3.271, 5.308, 10.837], [10.738, 6.337, 9.928], [8.892, 1.076, 9.088], [10.745, 8.555, 3.871], [3.559, 1.527, 8.3], [0.534, 5.587, 2.033], [4.036, 8.973, 9.802]], "O": [[3.995, 1.622, 1.909], [1.965, 9.85, 6.252], [1.935, 1.619, 6.65], [5.324, 9.211, 8.184], [4.592, 1.751, 10.164], [6.91, 7.279, 9.692], [2.014, 3.957, 1.111], [3.007, 4.888, 6.893], [0.432, 10.554, 4.24], [10.473, 8.363, 8.297], [7.774, 9.172, 2.147], [9.409, 6.185, 8.291], [1.793, 5.526, 9.259], [7.552, 4.445, 2.368], [4.89, 0.371, 6.697], [9.248, 7.565, 0.054], [1.689, 2.494, 9.073], [6.696, 6.966, 1.573], [10.465, 4.492, 3.507], [7.242, 4.341, 8.167], [10.122, 1.546, 5.523], [7.194, 7.125, 4.133], [3.918, 7.294, 0.252], [4.678, 2.947, 7.252], [3.884, 8.085, 2.993], [6.447, 6.739, 7.211], [5.692, 9.31, 5.103], [4.487, 2.665, 4.5], [3.271, 0.039, 4.324], [2.908, 10.53, 8.898], [6.994, 4.787, 10.653], [4.713, 4.599, 1.492], [10.649, 0.643, 7.973], [8.311, 10.337, 10.27], [4.674, 5.454, 9.133], [5.708, 4.908, 5.572], [8.818, 1.693, 2.908], [0.983, 6.514, 6.783], [1.409, 8.817, 2.42], [10.2, 9.989, 1.935], [7.761, 9.555, 7.383], [9.576, 1.824, 0.228], [2.975, 7.877, 8.172], [8.233, 3.621, 5.206], [9.598, 7.01, 2.685], [5.298, 10.14, 0.236], [5.893, 0.024, 2.661], [3.678, 7.166, 5.577], [2.69, 9.474, 0.617], [1.726, 2.196, 3.997], [2.962, 4.775, 4.393], [2.656, 6.158, 2.335], [6.933, 1.759, 0.83], [1.175, 6.85, 4.216], [10.269, 4.607, 0.347], [1.314, 1.08, 1.196], [7.362, 0.883, 5.257], [9.552, 5.812, 5.804], [9.622, 8.37, 5.681], [0.251, 3.722, 6.708], [1.187, 6.975, 0.579], [0.352, 9.973, 10.251], [9.813, 2.934, 8.644], [6.964, 1.183, 8.362]], "W": [[4.319, 3.975, 5.845], [1.742, 0.657, 4.964], [0.945, 10.204, 1.035], [6.388, 5.827, 8.744], [5.253, 0.991, 0.8], [8.666, 1.939, 4.669]]}}, "structure_relaxed_by_dft": {"cubic_cell_side_angstrom": 10.839, "positions_angstrom": {"Ge": [[2.999, 6.745, 4.043], [10.167, 7.165, 6.905], [8.392, 7.662, 1.554], [6.312, 10.628, 7.642], [2.45, 6.263, 7.767], [6.292, 5.263, 1.36], [2.703, 7.841, 1.502], [0.528, 2.279, 7.712]], "In": [[9.056, 4.282, 7.237], [8.422, 3.493, 0.623], [5.297, 0.639, 4.541], [7.315, 8.153, 5.85], [8.441, 0.205, 1.399], [3.921, 9.061, 6.449], [3.158, 3.286, 2.768], [5.894, 8.684, 3.028], [0.642, 2.785, 0.003], [8.423, 8.596, 9.209], [8.512, 5.469, 3.98], [0.843, 4.906, 5.176], [1.116, 9.825, 8.156], [3.254, 5.318, 10.83], [10.736, 6.359, 9.907], [8.911, 1.051, 9.087], [10.733, 8.546, 3.865], [3.566, 1.525, 8.285], [0.517, 5.595, 2.031], [4.061, 8.975, 9.802]], "O": [[3.999, 1.623, 1.907], [1.967, 9.844, 6.241], [1.951, 1.617, 6.642], [5.342, 9.223, 8.178], [4.602, 1.719, 10.146], [6.871, 7.271, 9.7], [2.002, 3.957, 1.104], [2.978, 4.868, 6.858], [0.407, 10.55, 4.254], [10.454, 8.35, 8.3], [7.798, 9.174, 2.186], [9.375, 6.173, 8.295], [1.791, 5.525, 9.25], [7.551, 4.452, 2.342], [4.884, 0.383, 6.68], [9.233, 7.563, 0.045], [1.704, 2.498, 9.067], [6.688, 6.981, 1.566], [10.46, 4.476, 3.513], [7.217, 4.328, 8.134], [10.11, 1.54, 5.57], [7.176, 7.096, 4.132], [3.918, 7.294, 0.25], [4.693, 2.958, 7.242], [3.9, 8.056, 2.992], [6.436, 6.748, 7.208], [5.681, 9.301, 5.087], [4.497, 2.666, 4.481], [3.257, 0.026, 4.29], [2.92, 10.516, 8.884], [6.961, 4.791, 10.621], [4.694, 4.609, 1.495], [10.662, 0.628, 7.979], [8.3, 10.319, 10.273], [4.64, 5.456, 9.098], [5.719, 4.922, 5.555], [8.821, 1.668, 2.932], [0.975, 6.507, 6.791], [1.415, 8.817, 2.436], [10.208, 9.973, 1.947], [7.772, 9.56, 7.361], [9.569, 1.825, 0.238], [2.962, 7.885, 8.178], [8.212, 3.601, 5.207], [9.596, 6.989, 2.682], [5.338, 10.104, 0.25], [5.88, 0.02, 2.648], [3.643, 7.169, 5.6], [2.707, 9.494, 0.635], [1.714, 2.204, 4.006], [2.987, 4.777, 4.373], [2.632, 6.155, 2.326], [6.931, 1.77, 0.847], [1.172, 6.844, 4.223], [10.251, 4.624, 0.341], [1.305, 1.103, 1.198], [7.343, 0.853, 5.275], [9.534, 5.802, 5.805], [9.606, 8.363, 5.669], [0.247, 3.718, 6.704], [1.18, 7.003, 0.571], [0.361, 9.971, 10.246], [9.815, 2.922, 8.655], [6.983, 1.199, 8.358]], "W": [[4.328, 3.978, 5.826], [1.738, 0.649, 4.964], [0.963, 10.206, 1.041], [6.371, 5.814, 8.736], [5.263, 0.976, 0.807], [8.656, 1.914, 4.693]]}}, "run_times": ["melt and quench on the learned potential PET-MAD-S 1.6 (with VASP's single points, to correct its pressure), 6 runs (98 to 99 atoms): 2,543 to 3,236 s each on 16 vCPUs (AMD EPYC, Intel Xeon).", "r²SCAN+rVV10 relaxation in VASP, 6 runs (98 to 99 atoms): 1,520 to 6,391 s each on 16 vCPUs (AMD EPYC).", "r²SCAN response to a field in VASP, 4 runs (98 to 99 atoms): 2,272 to 3,803 s each on 16 vCPUs (AMD EPYC).", "r²SCAN+rVV10 force constants in VASP, 4 runs (98 to 99 atoms): 1,505 to 1,710 s each on 16 vCPUs (AMD EPYC).", "r²SCAN+rVV10 elastic constants in VASP, 6 runs (98 to 99 atoms): 2,605 to 4,091 s each on 16 vCPUs (AMD EPYC, Intel Xeon).", "HSE06 levels in VASP, 4 runs (98 to 99 atoms): 246 to 360 s each on 16 vCPUs (AMD EPYC).", "r²SCAN optical spectrum in VASP, 4 runs (98 to 99 atoms): 1,943 to 2,441 s each on 16 vCPUs (AMD EPYC)."]}